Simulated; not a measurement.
{"material": "amorphous Sb₁₈Te₈₂", "family": "chalcogenide glasses", "design": {"Ge": 0, "As": 0, "Sb": 18, "Si": 0, "Ga": 0, "chalcogens": {"Te": 100}}, "nominal_atomic_percent": {"Sb": 18, "Te": 82.0}, "method": "One small cell of this glass, which a learned potential quenched from the melt. r²SCAN-D3 in the DFT code relaxed the atoms without spin, in a cell whose volume the potential had set, and HSE06 was run on the result. A gap lies between a cell's highest filled and lowest empty levels at Γ. The gap without tail states leaves about four orbitals per hundred atoms out of each band. The formation energy is from the elements' crystals, with no correction. The quench is many orders of magnitude faster than any real melt's, and the glass has no hydrogen or pores, so a deposited film may be denser or lighter. This composition may crystallise or unmix when it is really melted. In tests r²SCAN-D3 lowered the potential's resting cells by 20 to 75 meV/atom, so the potential's structures are approximate. No glass with Sb and without Ge was compared with measurements. In such selenides this potential has given Sb four Se at 2.72 Å, where measured Ge–Ga–Sb–Se glasses have three at 2.58 Å, so this network may be its artefact.", "check_against_measurements": "None of these values has been checked against measurements.", "atoms_in_the_cell": {"Sb": 14, "Te": 65}, "shows_crystalline_order": false, "formation_energy_ev_per_atom": 0.049, "r2scan_gap_ev": 0.283, "r2scan_gap_without_tail_states_ev": 0.731, "hse06_gap_ev": 0.398, "hse06_gap_without_tail_states_ev": 0.943, "relaxation": {"converged": true, "steps": 16, "energy_change_ev": -3.109, "largest_force_left_ev_per_angstrom": 0.041}, "structure_from_the_learned_potential": {"cubic_cell_side_angstrom": 13.996, "positions_angstrom": {"Sb": [[9.39, 2.152, 1.111], [13.475, 12.132, 5.844], [5.835, 7.631, 4.404], [7.219, 2.977, 7.23], [11.671, 0.464, 11.984], [4.288, 0.988, 4.987], [1.603, 8.333, 4.207], [4.235, 10.167, 0.776], [1.684, 0.713, 10.627], [12.455, 5.856, 5.739], [13.221, 4.137, 10.286], [8.842, 4.331, 11.986], [0.419, 8.866, 8.381], [8.518, 3.963, 4.752]], "Te": [[8.628, 1.232, 10.973], [4.956, 8.484, 10.51], [0.837, 3.115, 0.209], [9.591, 11.995, 3.938], [8.423, 1.129, 3.662], [7.613, 9.218, 9.009], [5.583, 2.096, 9.9], [7.295, 0.783, 13.589], [11.947, 8.187, 9.706], [10.843, 13.431, 0.75], [11.953, 3.411, 2.681], [1.725, 1.63, 3.582], [8.464, 6.695, 6.117], [5.491, 10.456, 5.093], [10.581, 4.75, 9.071], [6.073, 8.708, 13.027], [2.073, 3.482, 11.536], [9.915, 2.129, 8.285], [0.384, 5.954, 0.887], [10.64, 7.201, 0.027], [0.019, 11.704, 2.342], [9.948, 9.059, 3.893], [13.026, 9.077, 5.825], [10.932, 6.255, 3.292], [5.856, 4.607, 11.219], [9.423, 10.968, 12.409], [12.869, 0.58, 2.378], [0.366, 1.36, 6.045], [0.102, 11.734, 8.617], [0.77, 5.262, 8.055], [0.383, 13.82, 12.958], [5.95, 4.4, 3.426], [2.11, 7.717, 11.391], [1.471, 10.215, 12.518], [3.331, 13.788, 0.571], [4.541, 5.599, 13.818], [0.005, 8.792, 1.849], [2.48, 11.349, 3.613], [3.132, 3.687, 8.697], [11.453, 11.831, 10.72], [4.936, 12.78, 12.508], [3.917, 7.057, 6.552], [11.454, 2.972, 5.497], [4.376, 3.769, 5.864], [7.926, 4.635, 0.781], [3.072, 11.619, 10.659], [7.221, 5.679, 8.419], [13.173, 1.332, 9.338], [7.919, 8.486, 1.977], [10.277, 9.352, 7.76], [5.282, 12.933, 8.486], [13.451, 6.794, 12.306], [6.906, 13.95, 6.384], [6.713, 11.065, 2.02], [11.598, 3.473, 12.989], [11.453, 9.896, 0.213], [3.812, 7.623, 2.23], [10.781, 12.846, 6.285], [7.548, 11.783, 10.059], [3.51, 3.496, 1.298], [0.812, 5.5, 4.211], [3.859, 9.754, 7.295], [2.737, 0.054, 7.2], [9.086, 7.246, 11.713], [5.724, 0.316, 2.164]]}}, "structure_relaxed_by_dft": {"cubic_cell_side_angstrom": 13.996, "positions_angstrom": {"Sb": [[9.34, 2.11, 1.009], [13.667, 11.885, 5.675], [5.881, 7.712, 4.561], [7.056, 3.179, 7.555], [11.816, 0.417, 12.024], [4.422, 0.84, 5.07], [1.716, 8.234, 4.024], [4.088, 10.405, 1.01], [1.767, 0.963, 10.457], [12.725, 5.542, 5.688], [13.14, 4.16, 10.439], [8.356, 4.557, 12.002], [0.318, 8.807, 8.374], [8.753, 4.448, 5.043]], "Te": [[8.775, 1.224, 11.175], [4.95, 8.633, 10.743], [1.126, 3.005, 0.243], [9.685, 11.892, 3.771], [8.364, 1.251, 3.552], [7.69, 9.918, 8.434], [5.484, 2.153, 9.854], [7.047, 1.064, 13.466], [11.928, 7.957, 9.807], [10.782, 13.316, 0.471], [11.909, 2.879, 2.768], [1.853, 1.004, 3.338], [8.442, 6.936, 6.482], [5.054, 10.716, 5.028], [10.659, 4.955, 9.109], [6.089, 9.029, 13.196], [2.061, 3.715, 11.624], [9.816, 2.338, 8.49], [13.936, 5.696, 1.162], [10.406, 7.232, 13.934], [13.53, 11.309, 2.574], [9.992, 8.982, 3.884], [13.117, 8.861, 5.768], [10.665, 5.861, 3.354], [5.581, 4.745, 11.434], [9.19, 10.934, 12.248], [13.031, 0.301, 2.023], [0.615, 1.041, 5.977], [13.87, 11.666, 8.602], [0.684, 5.342, 8.086], [0.509, 13.849, 12.811], [6.197, 4.745, 3.743], [2.356, 7.708, 11.435], [1.481, 10.226, 12.454], [3.53, 13.419, 0.498], [4.504, 5.65, 0.021], [0.208, 8.608, 1.545], [2.349, 11.22, 3.61], [2.919, 3.531, 8.583], [11.186, 11.57, 10.347], [5.031, 12.835, 12.173], [3.709, 7.12, 6.452], [11.893, 2.642, 5.566], [4.366, 3.748, 5.965], [7.984, 4.667, 0.786], [2.849, 11.815, 10.657], [6.901, 5.944, 8.641], [13.35, 1.38, 9.02], [7.895, 8.313, 2.155], [10.379, 9.842, 8.061], [5.595, 13.381, 8.754], [13.396, 6.538, 12.304], [7.005, 0.138, 6.388], [6.679, 11.141, 2.239], [11.72, 3.127, 12.938], [11.11, 9.974, 0.067], [4.007, 7.643, 2.263], [10.913, 12.647, 6.095], [8.24, 12.749, 9.753], [3.64, 3.455, 1.451], [1.018, 5.181, 4.024], [3.631, 9.802, 7.345], [2.88, 13.627, 7.12], [8.858, 7.394, 11.676], [5.905, 0.168, 2.242]]}}, "run_times": ["a learned potential's quench at 0.5 K/ps in LAMMPS, 4 melts to a run, 4 runs (400 atoms): 7,169 to 7,253 s each on 4 vCPUs (AMD EPYC).", "a learned potential's quench of 6 small cells in LAMMPS (79 atoms): 345 s on 4 vCPUs (AMD EPYC).", "r²SCAN-D3 relaxation, 6 runs (78 to 79 atoms): 245 to 632 s each on 16 vCPUs (AMD EPYC, Intel Xeon).", "r²SCAN-D3 single point, 6 runs (78 to 79 atoms): 10 to 37 s each on 16 vCPUs (AMD EPYC, Intel Xeon).", "HSE06 single point, 6 runs (78 to 79 atoms): 29 to 48 s each on 16 vCPUs (AMD EPYC)."]}